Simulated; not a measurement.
{"formula": "Sc(NH3)2Br3", "space_group": "P-1", "property": "band gap", "method": {"name": "HSE06, without phonons or spin–orbit coupling, but for the values that name the coupling", "program": "dft", "known_error": "In our tests on crystals of molecules or rare-gas atoms, HSE06's gap was 2 to 4.6 eV narrower than our G₀W₀'s and 3.8 narrower than one measured band gap, though 0.3 above one edge of absorption."}, "notes": ["HSE06's band edges were sought on its k-mesh, at points where the ground state's bands lie at or near their edges, and where its own levels pointed to a narrower gap. So a place that symmetry doesn't fix is usually taken from those bands, and is only rough.", "Coordinates of k are in the reciprocal axes of the conventional cell."], "structure": {"cell": {"a": 7.177, "b": 9.963, "c": 11.176, "alpha": 105.51, "beta": 90.87, "gamma": 109.56}, "sites": [["Sc", "2i", 0.1678, 0.2914, 0.195], ["Sc", "2i", 0.3164, 0.7251, 0.3045], ["N", "2i", 0.1856, 0.3089, 0.4031], ["N", "2i", 0.1912, 0.318, -0.001], ["N", "2i", 0.3714, 0.1578, 0.1665], ["N", "2i", 0.3786, 0.0999, 0.6474], ["H", "2i", 0.2077, 0.4152, 0.4558], ["H", "2i", 0.0646, 0.253, 0.94], ["H", "2i", 0.2139, 0.4252, 1], ["H", "2i", 0.0586, 0.2428, 0.4273], ["H", "2i", 0.2966, 0.0462, 0.1475], ["H", "2i", 0.2707, 0.139, 0.6833], ["H", "2i", 0.3009, 0.2832, 0.4333], ["H", "2i", 0.3065, 0.2928, 0.9583], ["H", "2i", 0.3339, 0.0545, 0.5537], ["H", "2i", 0.366, 0.0125, 0.6817], ["H", "2i", 0.4554, 0.1715, 0.0947], ["H", "2i", 0.4706, 0.1876, 0.2438], ["Br", "2i", 0.0176, 0.5134, 0.7582], ["Br", "2i", 0.1271, 0.9102, 0.3454], ["Br", "2i", 0.1503, 0.9327, 0.8658], ["Br", "2i", 0.3287, 0.7197, 0.5387], ["Br", "2i", 0.34, 0.731, 0.0733], ["Br", "2i", 0.4889, 0.4726, 0.741]], "relaxed_in": "r²SCAN+rVV10", "starting_structure": "a measured one from the Crystallography Open Database"}, "values": {"band_gap_eV": 4.58, "gap_type": "indirect, but nearly direct", "valence_top_at": "near k = (0.12, −0.6, 0.26)", "conduction_bottom_at": "zone-boundary point k = (0, 0.5, 0)", "least_direct_gap_eV": 4.6, "least_direct_gap_at": "near k = (0.03, 0.37, 0.25)", "band_gap_with_spin_orbit_eV": 4.55}, "ground_state": {"method": "r²SCAN+rVV10", "program": "dft", "energy_above_hull_meV_per_atom": 0, "band_gap_eV": 3.6, "magnetic_order": "none"}, "notes_on_the_results": {"notes": ["At their nearest, the two edges' k-points lie 0.18 Å⁻¹ apart.", "The gap with spin–orbit coupling is HSE06's, less the 0.03 eV that the coupling takes from the gap in r²SCAN on this structure."]}, "run_times": {"this_property": ["HSE06 single point with band energies (48 atoms, 8 k-points, bands at 9 k-points): 75 s on 32 vCPUs (Intel Xeon).", "r²SCAN single point, 2 runs (48 atoms): 11 s (18 k-points) and 14 s (64 k-points) on 16 vCPUs.", "r²SCAN single point with band energies, 3 runs (48 atoms, 18 k-points): from 12 s (bands at 15 k-points) to 44 s (bands at 65 k-points) on 16 vCPUs, summing to 73 s.", "r²SCAN+SOC single point with band energies (48 atoms, 18 k-points, with a search for the band edges over many further k-points): 17 s on 16 vCPUs (AMD EPYC).", "Together these used 71 vCPU-minutes.", "Of these, the runs added for a study of the band edges with spin–orbit coupling (methods run: r²SCAN, r²SCAN+SOC) used 31 vCPU-minutes.", "A calculation may also rest on runs that weren't added for it."]}}